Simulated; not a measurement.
{"formula": "Rh2CrSi", "space_group": "Cmcm", "property": "Bader charges", "method": {"name": "r²SCAN, with Bader's analysis of the density", "program": "our DFT code", "known_error": "In our tests on over 100 crystals, our DFT code's and VASP's mean charges of an element differed by 0.01 e in the median, and by about 0.3 e at most, in perchlorates, where our DFT code's match a calculation with all the electrons."}, "notes": ["A Bader charge is not an oxidation state: in a salt it's usually smaller, and in an alloy it also counts how the atoms share the space.", "Our own script averages the atoms' charges, and gives any maximum of the density on a bond between two like atoms of a non-metal or metalloid to those atoms.", "Electrons between the atoms, as in an electride, count as an atom's unless the density has a maximum there.", "The remaining notes are on the crystal's structure and ground state.", "r²SCAN puts the magnetic metals Cr, Fe and Co too low in energy beside many of their compounds, so one that has been made can seem unstable, most of all where that element is among its competing phases.", "r²SCAN can give a metal moments that are too large, or that the real one lacks, and can choose the wrong order."], "caution": "The crystal's structure or ground state is in some doubt; see the notes after the results.", "structure": {"cell": {"a": 2.853, "b": 10.57, "c": 7.092}, "sites": [["Rh", "8f", 0, 0.1311, 0.0446], ["Cr", "4c", 0, 0.4706, 0.25], ["Si", "4c", 0, 0.7552, 0.25]], "relaxed_in": "r²SCAN", "starting_structure": "a calculated one from the Alexandria database"}, "values": {"mean_charges_e": {"Rh": -0.82, "Cr": 0.94, "Si": 0.7}, "mean_basin_volumes_Å3": {"Rh": 16.4, "Cr": 10.2, "Si": 10.3}}, "ground_state": {"method": "r²SCAN", "program": "our DFT code", "energy_above_hull_meV_per_atom": 11, "magnetic_order": "antiferromagnetic"}, "notes_on_the_results": {"notes": ["The remaining notes are on the crystal's structure and ground state.", "The crystal lies 11 meV per atom above another structure of this formula, one built by analogy with a form of Rh₂CrSn, in space group I4/mmm.", "In its magnetic order, a distortion strains the crystal by up to 0.3% and shifts atoms by up to 0.01 Å, which is averaged out in the structure that is given."]}, "run_times": {"this_property": ["Our DFT code, r²SCAN single point with Bader charges (16 atoms, 420 k-points, spin-polarised): 70 s on 16 vCPUs (Intel Xeon)."]}}